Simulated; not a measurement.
{"formula": "SrAg2", "space_group": "Imma", "property": "surface energy and work function", "of": {"face": "(1 0 1)", "termination": "2 Ag, with Sr at 1.22 Å beneath it as cut"}, "method": {"name": "r²SCAN on a slab", "program": "dft", "known_error": "In our r²SCAN tests, work functions were 0.2 eV too low on average and up to 0.7 (37 faces of 16 crystals), and five elements' mean surface energies within 21% of measurement; compounds' are untested."}, "notes": ["The surface stress is rough: in our test on one face of a metal, it went from 0.8 to 1.9 N/m with the mesh and the thickness.", "The cut breaks 21.8 Sr–Ag (3.32 to 3.51 Å) and 10.9 Ag–Ag (2.80 to 2.82 Å) bonds per nm², for the two new faces together.", "The slab is bare and stoichiometric. A learned potential (PET-OMat) chose its cut and starting positions, from which r²SCAN relaxed it. A reconstruction may have been missed, and no other thickness was tried."], "caution": "The crystal's structure or ground state is in some doubt; see the notes after the results.", "structure": {"cell": {"a": 4.829, "b": 7.703, "c": 8.231}, "sites": [["Sr", "4e", 0, 0.25, 0.0446], ["Ag", "8h", 0, 0.0554, 0.6634]], "relaxed_in": "r²SCAN", "starting_structure": "a measured one from the Crystallography Open Database", "slab": {"atoms": 24, "thickness_A": 16.7, "surface_cell": {"a": 6.13, "b": 6.13, "gamma": 102.2}}}, "values": {"surface_energy_J_per_m2": 0.84, "work_function_eV": 3.88, "tensile_surface_stress_averaged_over_directions_N_per_m": 0.4, "outer_atoms_move_out_from_slab_middle_A": {"Ag": -0.06}}, "ground_state": {"method": "r²SCAN", "program": "dft", "energy_above_hull_meV_per_atom": 0, "magnetic_order": "none"}, "notes_on_the_results": {"notes": ["Another cut of this face gives 0.86 J/m².", "The remaining notes are on the crystal's structure and ground state.", "Learned potentials relaxed some other structures of this formula and put them higher, and DFT didn't calculate them, so one may still be lower."]}, "run_times": {"this_property": ["The learned potential PET-OMat, first guess at the structure, which DFT may not use (6 atoms): 14 s on 4 vCPUs (Intel Xeon).", "The learned potential PET-OMat, screening and relaxations of candidate slabs, 3 runs (at most 112 atoms): from 34 s (1 face) to 98 s (12 faces) on 16 vCPUs (Intel Xeon), summing to 2.8 min.", "r²SCAN relaxation in a fixed cell, 2 runs (18 atoms, 64 k-points, cell with vacuum, 3 steps): 44 to 48 s each on 4 vCPUs (AMD EPYC 9R45).", "r²SCAN relaxation in a fixed cell, 4 runs (24 atoms, cell with vacuum, 3 steps): from 28 s to 31 s (both of those: 40 k-points) on 16 vCPUs (AMD EPYC), summing to 2.0 min.", "r²SCAN single point, 3 runs: from 59 s to 1.8 min (both of those: 18 atoms, 144 k-points, cell with vacuum) on 4 vCPUs, summing to 3.9 min.", "r²SCAN single point, 6 runs: from 18 s (6 atoms, 1,296 k-points) to 48 s (24 atoms, 96 k-points, cell with vacuum) on 16 vCPUs, summing to 3.2 min.", "Together these used 2.5 vCPU-hours.", "These runs were for 6 cuts of its faces together."]}}